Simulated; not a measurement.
{"formula": "Y3Sc2Mg2", "space_group": "Cmmm", "property": "orbital make-up of the electronic states", "method": {"name": "r²SCAN, with Löwdin's projections of the states", "program": "our DFT code", "known_error": "In our tests on 61 crystals, our DFT code and VASP agreed within 0.05 eV on a centre and 1 point on a share nine times in ten, but another choice of orbitals often changes a share by 10 to 60% of itself, and typically moves a centre by 0.1 eV, or by 0.3 for an early metal's d and 0.7 for a metal's p."}, "notes": ["Our DFT code projects the states on free atoms' orbitals, made orthogonal by Löwdin's method, and our own script averages over energy, so counts and shares are approximate.", "A shell's centre is the mean energy of the middle 80% of its filled states, over all its element's atoms, and its marks are the means around their 10% and 90% points. Its count includes its share of the bonds, so a formally empty shell has one too.", "Energies are from the Fermi level, and states are counted down to −17 eV. A shell may have gaps between its marks, so its centre is a mean and needn't be a level. Weight in a distant band can pull a mark far out, and the centre too.", "Densities of states are of both spins, and are converged to about 5%, except beside narrow peaks and in dips. Those at the Fermi level are averaged over about 0.1 eV, so beside a steep edge they take in its tail.", "The rest of the states lies in shells that aren't named, such as most elements' outer s, or in no orbital, as between the atoms. Most metals' empty p shells aren't projected on, so their neighbours' counts and shares take in part of that weight.", "The d shells of Y and Sc are wide enough to take in part of the neighbours' states, so their weight in the filled states and at the Fermi level can be too high."], "caution": "The crystal's structure or ground state is in some doubt; see the notes after the results.", "values": {"filled_shells": {"Y 4d": {"electrons_per_atom": 2.3, "centre_eV": -1.01, "lower_mark_eV": -2.5, "upper_mark_eV": -0.2}, "Sc 3d": {"electrons_per_atom": 1.8, "centre_eV": -0.81, "lower_mark_eV": -1.8, "upper_mark_eV": -0.2}}, "states_at_the_fermi_level_per_eV_per_atom": 0.7, "mean_states_per_eV_per_atom_in_ranges_from_the_fermi_level": {"−1.5 to 0 eV": 1.03, "−0.3 to 0 eV": 0.86, "0 to 0.3 eV": 0.81, "0 to 1.5 eV": 1.15}, "shares_at_the_fermi_level_percent": {"Y 4d": 51, "Sc 3d": 25, "the rest": 24}, "states_at_the_fermi_level_per_eV_per_atom_of_its_element": {"Y 4d": 0.83, "Sc 3d": 0.61}}, "structure": {"cell": {"a": 5.085, "b": 22.625, "c": 3.419}, "sites": [["Y", "2a", 0, 0, 0], ["Y", "4i", 0, 0.1539, 0], ["Sc", "4j", 0, 0.2844, 0.5], ["Mg", "4j", 0, 0.4279, 0.5]], "relaxed_in": "r²SCAN", "starting_structure": "a calculated one from the Alexandria database"}, "ground_state": {"method": "r²SCAN", "program": "our DFT code", "energy_above_hull_meV_per_atom": 80, "magnetic_order": "antiferromagnetic"}, "notes_on_the_results": {"notes": ["Within 1.5 eV of the Fermi level the density of states, per eV and atom and averaged over about 0.1 eV, is highest (1.67) at −0.45 eV. It stays above half of that from −0.93 to −0.12 eV. Within 1.5 eV of the Fermi level it is lowest (0.69) at +0.05 eV.", "The remaining notes are on the crystal's structure and ground state.", "Only some starts reach its moments, and DFT often gives such a metal moments that the real one lacks, so this one's may not be real."]}, "run_times": {"this_property": ["Our DFT code, r²SCAN single point with density of states, 2 runs (14 atoms, 160 k-points, 798-point k-mesh for the density of states, spin-polarised): 1.9 to 2.5 min each on 16 vCPUs (AMD EPYC)."]}}